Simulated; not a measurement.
{"formula": "MgHgSn2As4", "space_group": "I-4", "property": "point defect", "of": {"defect": "Al on Sn's site", "site": ["Sn", "2b", 0, 0, 0.5]}, "method": {"name": "r²SCAN+rVV10 supercell at one k-point, searched from several starting structures in PBEsol, corrected for its size, and set against HSE06's band edges", "program": "VASP 6.6.1, with our DFT code for the band edges and the permittivity, and pydefect 0.10.1 for the correction", "known_error": "Twenty-four acceptors' levels were 0.26 eV from measured ones on average, and mostly too deep; formation energies were 0.5 eV off for Schottky and Frenkel pairs, nearly all in halides, and a like calculation of neutral oxygen vacancies was 0.8 eV off."}, "notes": ["Only the nearest neighbours are listed, so longer bonds may be left out.", "The remaining notes are on the crystal's structure and ground state.", "The ground state's two gaps alone don't show whether spin–orbit coupling has inverted the bands."], "caution": "Some of these results are doubtful; see the notes after them.", "values": {"host_band_gap_eV": 0.46, "stable_charges": [0, -1], "transition_levels": [{"charges": "0/-1", "above_valence_band_eV": 0.01, "below_conduction_band_eV": 0.44, "kind": "shallow acceptor"}], "formation_energy_with_fermi_level_at_valence_band_top_eV": {"0": 0.89, "-1": 0.9}, "formation_energy_with_fermi_level_in_mid_gap_eV": 0.67, "growth_for_these_energies": {"favours_the_defect": "most", "chemical_potentials_from_elements_at_0_K_eV": {"Al": -1.18, "Sn": -0.16}, "in_equilibrium_with": ["the phases into which the crystal would decompose, in its place", "solid SnAs (structure by analogy)", "solid AlAs from the Materials Project"]}}, "structure": {"cell": {"a": 6.095, "c": 11.921}, "sites": [["Mg", "2a", 0, 0, 0], ["Hg", "2c", 0, 0.5, 0.25], ["Sn", "2b", 0, 0, 0.5], ["Sn", "2d", 0, 0.5, 0.75], ["As", "8g", 0.2467, 0.2518, 0.8766]], "relaxed_in": "r²SCAN+rVV10", "starting_structure": "a calculated one from the Open Quantum Materials Database"}, "ground_state": {"method": "r²SCAN+rVV10", "program": "our DFT code", "energy_above_hull_meV_per_atom": 13, "magnetic_order": "none"}, "notes_on_the_results": {"notes": ["Charges from +1 to −1 were calculated, in a supercell of 48 atoms whose images lie 11.3 Å apart. There, at one mean-value k-point, away from Γ, VASP relaxed nine defect structures with PBEsol, and then, with r²SCAN+rVV10, the best at each charge that the defect held. A relaxation stops, often at its first step in the second functional, once it is predicted to gain under 4 meV more in the first or 8 meV in the second, and that gain is counted. One that runs out of steps may have up to 50 meV left. The size correction (after Kumagai and Oba) uses a static permittivity of 15.8 to 17.1 by axis, from our DFT code's perturbation theory with r²SCAN. That functional gives this crystal a direct gap of only 0.19 eV, so the permittivity is a rough one, from a coarse k-mesh that avoids the points of high symmetry. Of two sites it is on the one that is lowest at a charge of −1, by 0.02 eV in PBEsol. Its other charges were started only there, and on another site its levels may differ.", "Aligned by the mean electrostatic potential, HSE06's valence-band top lies 0.15 eV below r²SCAN+rVV10's, and its conduction-band bottom 0.15 eV above r²SCAN+rVV10's, whose gap is 0.16 eV with the supercell's settings. These values leave out spin–orbit coupling, which narrows the ground state's gap by 0.09 eV. Unless it is said below, a deep level stays put while those edges move, so its depth changes by that edge's shift.", "The level (0/−1) is shallow: no deeper state of its hole was found by a search that began in PBEsol, and a hydrogen-like model with a calculated band mass of 0.29 free-electron masses binds it by roughly 0.014 eV.", "At a charge of −1, it has 4 As at 2.46 Å, where Sn had 4 As at 2.61 Å.", "These energies put the crystal 13 meV per atom above its competing phases of other formulas, which is within the functional's error, so it is taken as level with them, which narrows the chemical potentials' range or fixes them.", "The remaining notes are on the crystal's structure and ground state.", "In r²SCAN+rVV10, a gap as narrow as this crystal's is often half the real one, or less."]}, "run_times": {"this_property": ["Our DFT code, r²SCAN single point, 2 runs (8 atoms): 10 s (4×4×4 k-mesh) and 21 s (200 k-points) on 4 vCPUs (Intel Xeon Platinum 8259CL).", "Our DFT code, r²SCAN single point with band energies, 3 runs (8 atoms, 5×5×5 k-mesh): from 15 s (bands at 3 k-points) to 30 s (bands at 97 k-points) on 4 vCPUs (Intel Xeon), summing to 62 s.", "Our DFT code, HSE06 single point (8 atoms, 75 k-points): 71 s on 16 vCPUs (AMD EPYC).", "Our DFT code, HSE06 single point with band energies (8 atoms, 75 k-points, bands at 3 k-points): 2.0 min on 16 vCPUs (AMD EPYC).", "Our DFT code, r²SCAN single point with band energies (8 atoms, 75 k-points, bands at 4 k-points): 12 s on 4 vCPUs (AMD EPYC).", "Our DFT code, r²SCAN DFPT permittivity and Born charges with their ground state (8 atoms, 4×4×4 k-mesh): 3.4 min on 16 vCPUs (AMD EPYC).", "Our DFT code, r²SCAN DFPT Γ-point phonons with their ground state (8 atoms, 4×4×4 k-mesh): 11 min on 16 vCPUs (AMD EPYC).", "pydefect, finite-size charge corrections, 8 runs: 2 to 4 s each on 4 vCPUs, summing to 21 s.", "Its runs, timed or not, include those on the perfect crystal, and any on an element, but not those behind its hull of competing phases."]}}